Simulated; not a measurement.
{"formula": "Nb4Cr3Ru", "space_group": "Pmmm", "property": "plasma frequency and Fermi velocity", "method": {"name": "r²SCAN", "program": "The DFT code and BoltzTraP2 26.3.1", "known_error": "In our tests on 28 metals, its plasma frequencies missed the measured ones by 13% in the median and were mostly too high, most of all in the magnets Fe and FeSn, at 1.7 and 2.6 times the measured."}, "notes": ["BoltzTraP2 interpolated the bands from 736 irreducible k-points. The sums over the Fermi surface are at 300 K, without spin–orbit coupling. The plasma frequency is Drude's, unscreened. All electrons are taken to have one mean free path λ, which isn't calculated. Correlations that make electrons heavier are left out.", "These are the figures of the magnetic order that is given, and can change much with that order.", "The remaining notes are on the crystal's structure and ground state.", "r²SCAN puts the magnetic metals Cr, Fe and Co too low in energy beside many of their compounds, so one that has been made can seem unstable, most of all where that element is among its competing phases.", "r²SCAN can give a metal moments that are too large, or that the real one lacks, and can choose the wrong order."], "structure": {"cell": {"a": 3.11, "b": 4.438, "c": 8.747}, "sites": [["Nb", "1a", 0, 0, 0], ["Nb", "1c", 0, 0, 0.5], ["Nb", "2r", 0, 0.5, 0.244], ["Cr", "1f", 0.5, 0.5, 0], ["Cr", "2s", 0.5, 0, 0.2503], ["Ru", "1h", 0.5, 0.5, 0.5]], "relaxed_in": "r²SCAN", "starting_structure": "a guess, made by putting other elements into a known structure and scaling its cell"}, "values": {"plasma_frequency_eV": 5.45, "rms_fermi_velocity_1e5_m_per_s": 5.52, "resistivity_times_mean_free_path_1e-16_ohm_m2": 10.0, "lowest_plasma_frequency_eV": 4.86, "highest_plasma_frequency_eV": 5.83, "resistivity_times_mean_free_path_along_best_axis_1e-16_ohm_m2": 8.8, "resistivity_times_mean_free_path_along_worst_axis_1e-16_ohm_m2": 12.8, "spin_polarisation_of_current_percent": -5}, "ground_state": {"method": "r²SCAN", "program": "dft", "energy_above_hull_meV_per_atom": 126, "magnetic_order": "ferromagnetic"}, "notes_on_the_results": {"notes": ["The plasma frequency is 5.83 eV along a, 5.61 along b and 4.86 along c, with a root mean square of 5.45.", "The resistivity times λ is 8.80 × 10⁻¹⁶ Ω m² along a, 9.35 along b and 12.8 along c, with a harmonic mean of 10.0.", "The mean plasma frequency is 3.75 eV for the majority spin and 3.95 eV for the minority spin, which add in squares. In these sums the two spins have 0.15 and 0.42 states per eV and atom, with root-mean-square velocities of 7.43 and 4.66 × 10⁵ m/s. With one relaxation time, the current's spin polarisation is 5%, in favour of the minority spin."]}, "run_times": {"this_property": ["r²SCAN single point with band energies, 6 runs (8 atoms, 704 k-points, spin-polarised): from 16 s (bands at 120 k-points) to 24 s (bands at 320 k-points) on 16 vCPUs (AMD EPYC), summing to 2.0 min.", "BoltzTraP2, band interpolation and Boltzmann transport, 3 runs (8 atoms): from 15 s (18 bands, 736 irreducible k-points) to 17 s (20 bands, 304 irreducible k-points) on 4 vCPUs (AMD EPYC), summing to 49 s.", "Together these used 35 vCPU-minutes."]}}